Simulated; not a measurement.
{"formula": "Ca2In2Bi3", "space_group": "C2/m", "property": "electric field gradients and quadrupole couplings", "method": {"name": "r²SCAN+rVV10", "program": "dft", "known_error": "In our tests on 74 crystals, 83 quadrupole couplings of various elements lay typically 10% from the measured ones, and within 25% four times in five, though small ones can be far off."}, "notes": ["The gradients are for atoms at rest. Vzz is the tensor's principal value of largest size. A coupling is the size of eQVzz/h, for the isotope's tabulated quadrupole moment Q (Stone, IAEA, INDC(NDS)-0833, 2021, and for Bi arXiv:2503.19488). A site's number counts its element's sites in the structure's order. The gradients are calculated with harder PAW data than usual, which can change the gradients at elements other than Bi by about a tenth.", "Spin–orbit coupling is left out, which can move the gradients at and beside In and Bi. In our tests it moved some heavy elements' by next to nothing, and Bi's in Bi₂Se₃ by over half."], "caution": "Some of these results are doubtful; see the notes after them.", "values": {"sites": {"Ca": {"Vzz_1e21_V_per_m2": 1.39, "asymmetry": 0.1, "isotope": "43Ca", "quadrupole_coupling_size_MHz": 1.38, "highest_NQR_line_MHz": 0.295}, "In": {"Vzz_1e21_V_per_m2": null}, "Bi1": {"Vzz_1e21_V_per_m2": 19.0, "asymmetry": 0.35, "Vzz_axis": "at 66° to its shortest bond (to Ca)", "isotope": "209Bi", "quadrupole_coupling_size_MHz": 193, "highest_NQR_line_MHz": 31.9}, "Bi2": {"Vzz_1e21_V_per_m2": 11.2, "asymmetry": 0.78, "Vzz_axis": "at 17° to its shortest bond (to In)", "isotope": "209Bi", "quadrupole_coupling_size_MHz": 114, "highest_NQR_line_MHz": 18.0}}}, "structure": {"cell": {"a": 8.77, "b": 4.827, "c": 11.27, "beta": 105.34}, "sites": [["Ca", "4i", 0.3764, 0, 0.136], ["In", "4i", 0.126, 0, 0.4044], ["Bi", "2a", 0, 0, 0], ["Bi", "4i", 0.2305, 0, 0.6864]], "relaxed_in": "r²SCAN+rVV10", "starting_structure": "a calculated one from the Alexandria database"}, "ground_state": {"method": "r²SCAN+rVV10", "program": "dft", "energy_above_hull_meV_per_atom": 84, "magnetic_order": "none"}, "notes_on_the_results": {"notes": ["In 10²¹ V/m², Vzz comes out as +0.26 (asymmetry 0.84) at In. That isn't given as a value, since it changes much with the k-points.", "At Bi2, a coarser mesh of k-points changes the gradient by 6%.", "By Löwdin's projections, Bi1's p orbital along the axis of Vzz holds 1.35 electrons, and the two across it 1.42 each on average; Bi2's p orbital along the axis of Vzz holds 1.14 electrons, and the two across it 1.18 each on average. These counts move charge from anions to cations, so they compare only between sites with like neighbours, and to about 0.03 electron. In our tests an imbalance of under 0.2 electron followed the gradient poorly.", "At Ca, a coarser mesh of k-points may change the gradient by up to a quarter, or by 0.04 × 10²¹ V/m² where it is small.", "Where the asymmetry is near 1, Vzz's sign and axis say little.", "The remaining notes are on the crystal's structure and ground state.", "Spin–orbit coupling takes the ground state's density of states at the Fermi level from 0.22 to 0.30 per eV per atom."]}, "run_times": {"this_property": ["r²SCAN+rVV10 single point with electric field gradients, 2 runs (7 atoms, 800 eV cutoff): 50 s (845 k-points) and 79 s (1,728 k-points) on 16 vCPUs (AMD EPYC).", "r²SCAN+rVV10 single point (7 atoms, 400 k-points): 14 s on 16 vCPUs (AMD EPYC).", "Together these used 38 vCPU-minutes."]}}